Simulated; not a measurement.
{"formula": "MgGaAlTe4", "space_group": "I-4", "property": "phonon spectrum", "method": {"name": "harmonic phonons by finite displacements in r²SCAN+rVV10", "program": "The DFT code for the forces and phonopy 4.13 for the interpolation, with our own scripts for the force constants and sums", "known_error": "In our tests of r²SCAN on insulators without moments, the highest optical frequency at Γ, without any longitudinal shift, was typically 1.3% from the measured one (91 crystals) and the entropy at 298 K 1.2% (62), with nine in ten within about 6 and 4%, but one soft polar mode was 30% too low."}, "notes": ["The force constants are from frozen waves at 4 distinct wavevectors, on a superlattice that is at least 12 Å across.", "The LO–TO splitting is from Born charges and ε∞ found by perturbation theory with r²SCAN.", "The optical frequencies at Γ are without the shift of the longitudinal modes.", "The sums over the modes are given whether or not the crystal survives to each temperature, and leave out anharmonicity and thermal expansion.", "An instability between the calculated wavevectors could be missed, as could a weak one to a uniform strain.", "The Debye temperature is that of a Debye spectrum with the same mean frequency, and can lie far from the usual one, which rests on the sound waves.", "The dispersion's lines are in the reciprocal axes of the conventional cell, and run from Γ up to the wave that doubles the primitive cell. A point with * is interpolated, which is least sure for the lowest branches, and can make a real mode imaginary. At ζ = 0 the longitudinal modes have their shift for that direction.", "Wavevectors q are in the reciprocal axes of the conventional cell.", "The values leave out spin–orbit coupling.", "The remaining notes are on the crystal's structure and ground state.", "The gap in r²SCAN+rVV10 is typically 20 to 30% too narrow, by our tests.", "With spin–orbit coupling a gap in r²SCAN+rVV10 is usually too narrow, so it needn't be nearer the real one than the gap without."], "structure": {"cell": {"a": 6.186, "c": 11.712}, "sites": [["Mg", "2a", 0, 0, 0], ["Ga", "2b", 0, 0, 0.5], ["Al", "2c", 0, 0.5, 0.25], ["Te", "8g", 0.2284, 0.2477, 0.637]], "relaxed_in": "r²SCAN+rVV10", "starting_structure": "a calculated one, made by putting other elements into a structure from the Materials Project or the Crystallography Open Database and relaxing it with the learned potential PET-OMat"}, "values": {"has_imaginary_modes": false, "highest_frequency_cm-1": 332, "optical_frequencies_at_gamma_cm-1": [60, 60, 80, 83, 83, 98, 100, 128, 144, 196, 196, 209, 241, 241, 248, 282, 317, 317], "highest_longitudinal_frequency_at_gamma_cm-1": 332, "frequencies_at_zone_boundary_cm-1": {"q = (1/2, 1/2, 0)": [37, 43, 46, 50, 55, 57, 74, 79, 100, 117, 135, 137, 196, 202, 213, 240, 247, 254, 282, 320, 332], "q = (1/2, 0, 1/2)": [38, 47, 55, 60, 67, 69, 77, 84, 96, 103, 120, 137, 199, 201, 208, 242, 244, 250, 274, 323, 331], "q = (0, 0, 1)": [50, 50, 58, 58, 61, 64, 64, 70, 79, 102, 130, 142, 196, 196, 211, 242, 242, 269, 288, 331, 331]}, "dispersion_cm-1": {"(ζ, 0, 0)": {"ζ = 0": [0, 0, 0, 60, 61, 80, 83, 83, 98, 100, 128, 144, 196, 202, 209, 241, 248, 253, 282, 317, 332], "ζ = 1/4*": [26, 30, 38, 57, 66, 70, 80, 86, 97, 99, 126, 141, 197, 202, 207, 242, 246, 252, 277, 319, 331], "ζ = 1/2*": [42, 44, 53, 58, 64, 73, 80, 84, 93, 103, 122, 136, 199, 203, 207, 243, 244, 248, 276, 323, 331], "ζ = 3/4*": [47, 51, 56, 60, 64, 68, 70, 74, 86, 105, 128, 136, 198, 200, 210, 243, 244, 259, 283, 328, 331], "ζ = 1": [50, 50, 58, 58, 61, 64, 64, 70, 79, 102, 130, 142, 196, 196, 211, 242, 242, 269, 288, 331, 331]}, "(ζ, ζ, 0)": {"ζ = 0": [0, 0, 0, 60, 61, 80, 83, 83, 98, 100, 128, 144, 196, 202, 209, 241, 248, 253, 282, 317, 332], "ζ = 1/8*": [17, 22, 30, 60, 62, 73, 80, 86, 97, 100, 127, 143, 196, 202, 208, 241, 247, 253, 280, 318, 331], "ζ = 1/4*": [31, 42, 50, 58, 58, 66, 72, 85, 97, 104, 129, 140, 197, 203, 208, 241, 247, 252, 277, 321, 329], "ζ = 3/8*": [39, 46, 49, 55, 56, 61, 66, 82, 98, 112, 133, 138, 197, 202, 211, 240, 249, 251, 279, 321, 330], "ζ = 1/2": [37, 43, 46, 50, 55, 57, 74, 79, 100, 117, 135, 137, 196, 202, 213, 240, 247, 254, 282, 320, 332]}, "(0, 0, ζ)": {"ζ = 0": [0, 0, 0, 60, 60, 80, 83, 83, 98, 100, 128, 144, 196, 196, 214, 241, 241, 271, 288, 317, 317], "ζ = 1/4*": [16, 16, 24, 60, 60, 77, 80, 80, 93, 103, 129, 142, 196, 196, 213, 241, 241, 271, 288, 319, 319], "ζ = 1/2*": [30, 30, 45, 61, 61, 70, 74, 74, 87, 105, 133, 140, 196, 196, 213, 241, 241, 270, 288, 324, 324], "ζ = 3/4*": [43, 43, 60, 60, 62, 64, 67, 67, 82, 104, 132, 141, 196, 196, 211, 242, 242, 269, 288, 329, 329], "ζ = 1": [50, 50, 58, 58, 61, 64, 64, 70, 79, 102, 130, 142, 196, 196, 211, 242, 242, 269, 288, 331, 331]}}, "density_of_states": {"bin_width_cm-1": 20, "percent_of_modes": [0, 5, 14, 16, 7, 5, 9, 1, 0, 6, 9, 0, 14, 4, 2, 0, 9]}, "mean_frequency_cm-1": 153, "mean_frequency_by_element_cm-1": {"Mg": 225, "Ga": 162, "Al": 280, "Te": 101}, "debye_temperature_of_the_mean_frequency_K": 294, "widest_gap_cm-1": 52, "branch_groups": [{"branches": 12, "range_cm-1": [0, 144], "kinetic_energy_percent": {"Te": 86}}, {"branches": 3, "range_cm-1": [196, 214], "kinetic_energy_percent": {"Ga": 65, "Te": 32}}, {"branches": 4, "range_cm-1": [240, 288], "kinetic_energy_percent": {"Mg": 63, "Al": 23, "Te": 13}}, {"branches": 2, "range_cm-1": [317, 332], "kinetic_energy_percent": {"Al": 87}}], "zero_point_energy_meV_per_atom": 28.5, "vibrational_free_energy_meV_per_atom": {"50 K": 27, "100 K": 21, "200 K": -3, "298 K": -38, "600 K": -189, "1000 K": -448}, "vibrational_entropy_J_per_K_mol_atoms": {"50 K": 6.9, "100 K": 16.1, "200 K": 29.7, "298 K": 38.8, "600 K": 55.7, "1000 K": 68.3}, "isochoric_heat_capacity_J_per_K_mol_atoms": {"50 K": 10.1, "100 K": 16.7, "200 K": 22.0, "298 K": 23.5, "600 K": 24.6, "1000 K": 24.8}, "isochoric_specific_heat_at_298_K_J_per_g_K": 0.26, "mean_on_site_force_constant_N_per_m": {"Mg": 78, "Ga": 128, "Al": 135, "Te": 107}, "rms_displacement_along_one_axis_at_298_K_Å": {"Mg": 0.132, "Ga": 0.116, "Al": 0.12, "Te": 0.118}, "rms_displacement_along_one_axis_at_0_K_Å": {"Mg": 0.063, "Ga": 0.046, "Al": 0.055, "Te": 0.042}, "rms_displacement_by_axis_at_298_K_Å": {"Mg": {"c": 0.14, "perpendicular to c": 0.127}, "Ga": {"c": 0.116, "perpendicular to c": 0.116}, "Al": {"c": 0.111, "perpendicular to c": 0.124}, "Te": {"c": 0.117, "perpendicular to c": 0.118}}}, "ground_state": {"method": "r²SCAN+rVV10", "program": "dft", "energy_above_hull_meV_per_atom": 0, "magnetic_order": "none"}, "notes_on_the_results": {"notes": ["The zone's boundary is listed only where a wave doubles the cell. The softest mode there has 80% of its kinetic energy on Te and 11% on Ga."]}, "run_times": {"this_property": ["r²SCAN+rVV10 single point, 13 runs (7 atoms, 128 k-points): 16 to 26 s each on 4 vCPUs (AMD EPYC), summing to 4.9 min.", "r²SCAN+rVV10 single point, 38 runs (14 atoms, 64 k-points): 10 to 26 s each on 16 vCPUs (AMD EPYC), summing to 10 min.", "r²SCAN DFPT permittivity and Born charges with their ground state (7 atoms, 75 k-points, further k-points of its own for the field's response): 19 s on 16 vCPUs (AMD EPYC).", "phonopy, phonon spectrum and thermal properties from given force constants (7 atoms): 3 s on 4 vCPUs (AMD EPYC).", "phonopy, phonon density of states from given force constants (7 atoms): 2 s on 4 vCPUs (AMD EPYC).", "phonopy, phonon dispersion from given force constants (7 atoms): 2 s on 4 vCPUs (AMD EPYC).", "Together these used 3.2 vCPU-hours."]}}